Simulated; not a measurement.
{"formula": "CaCoSi2O6", "space_group": "C2/c", "property": "surface energy and band edges", "of": {"face": "(0 0 1)", "termination": "half a plane of O, with O at 0.74 Å beneath it as cut"}, "method": {"name": "r²SCAN+U (U = 2.3 eV on Co) on a slab", "program": "dft"}, "notes": ["The cut leaves half of one plane on each side, and a face that ends in a whole plane can have very different values.", "The cut breaks 9.1 Ca–O (2.33 to 2.75 Å), 4.6 Co–O (2.10 Å) and 4.6 Si–O (1.67 to 1.69 Å) bonds per nm², for the two new faces together.", "In the slab, the orbitals that have a U started from the crystal's own filling. The free atoms were slightly shaken. The outer ions' other fillings weren't searched, and one may lie lower.", "The slab is bare and stoichiometric. A learned potential (PET-OMat) chose its cut and starting positions, from which r²SCAN+U relaxed it, with its middle held.", "The remaining notes are on the crystal's structure and ground state.", "In our tests on oxides, the gap in r²SCAN with a U missed measured ones by 0.5 eV on average, and was about as often too wide as too narrow.", "r²SCAN+U can choose the wrong magnetic order, or give one to a crystal that really has none."], "caution": "Some of these results are doubtful; see the notes after them.", "structure": {"cell": {"a": 9.813, "b": 8.951, "c": 5.262, "beta": 105.63}, "sites": [["Ca", "4e", 0, 0.2017, 0.25], ["Co", "4e", 0, 0.5928, 0.25], ["Si", "8f", 0.2129, 0.0927, 0.768], ["O", "8f", 0.1173, 0.4107, 0.1469], ["O", "8f", 0.1388, 0.249, 0.6766], ["O", "8f", 0.1497, 0.0186, 0.004]], "relaxed_in": "r²SCAN+U (U = 2.3 eV on Co)", "starting_structure": "a measured one from the Crystallography Open Database", "slab": {"atoms": 120, "thickness_A": 15.2, "surface_cell": {"a": 8.95, "b": 9.81, "gamma": 90.0}}}, "values": {"surface_energy_J_per_m2": null, "ionisation_energy_eV": null, "electron_affinity_eV": null}, "ground_state": {"method": "r²SCAN+U", "program": "dft", "energy_above_hull_meV_per_atom": 0, "magnetic_order": "antiferromagnetic"}, "notes_on_the_results": {"notes": ["The slab, or the cell that it's set against, may not have kept the crystal's state of spins and orbitals. More than 3.5 Å below the face, neighbouring atoms move 0.6 Å against each other as the slab relaxes, so it may no longer be a piece of this crystal. So its figures are unreliable, and none is given as a value."], "on_the_method": {"known_error": "None applies, since it gives no value."}}, "run_times": {"this_property": ["The learned potential PET-OMat, first guess at the structure, which DFT may not use (40 atoms): 9 s on 4 vCPUs (Intel Xeon).", "The learned potential PET-OMat, screening and relaxations of candidate slabs, 5 runs: from 9 s (at most 96 atoms) to 18 min (at most 200 atoms, 11 faces) on 16 vCPUs (Intel Xeon), summing to 30 min.", "r²SCAN+U relaxation in a fixed cell, 10 runs (spin-polarised): from 73 s (40 atoms, 32 k-points, 5 steps) to 27 min (80 atoms, 8 k-points, cell with vacuum, 13 steps) on 16 vCPUs (AMD EPYC), summing to 75 min.", "r²SCAN+U single point, 13 runs (spin-polarised): from 15 s (40 atoms, 32 k-points) to 5.0 min (120 atoms, 12 k-points, cell with vacuum) on 16 vCPUs (AMD EPYC), summing to 23 min.", "r²SCAN+U single point with band energies, 5 runs (spin-polarised): from 10 s (40 atoms, 16 k-points, bands at 1 k-point) to 8.8 min (120 atoms, 8 k-points, bands at 22 k-points, cell with vacuum) on 16 vCPUs (AMD EPYC), summing to 26 min.", "HSE06 single point with band energies (40 atoms, 16 k-points, bands at 2 k-points, spin-polarised): 74 s on 16 vCPUs (AMD EPYC).", "HSE06 single point, unfinished, 3 runs (80 atoms, spin-polarised, cell with vacuum): from 10 h to 20 h (both of those: 3 k-points) on 16 vCPUs (AMD EPYC), summing to 40 h.", "HSE06 single point, with its SCF unconverged (80 atoms, 6 k-points, spin-polarised, cell with vacuum): 20 min on 16 vCPUs (AMD EPYC).", "Together these used 687 vCPU-hours.", "These runs were for 4 cuts of its faces together."]}}